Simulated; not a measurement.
{"fragment": "BH", "formula": "BH", "face": "Mo(110)", "about": "Part of a network of reactions for the thermal atomic layer deposition of Mo on itself. The slab was cut from the crystal at rev-vdW-DF2's lattice (a = 3.149 Å), and is 6.7 Å thick, with its lowest 50% of atoms held. In rev-vdW-DF2's tests of this slab with Cl, CO and an adatom, a finer k-mesh than the energies' moved an energy of adsorption by up to 0.03 eV (1.5%), a wider cell (where the site was the same) by 0.02 eV (0.8%), and more held layers by 0.02 eV (0.9%), where the percentages are of those energies' mean size. ", "method": "Plane-wave PAW DFT. rev-vdW-DF2 made the structures and vibrations, from starts that learned potentials proposed, and r²SCAN+rVV10, optB88-vdW and RPBE are single points on those structures. optB88-vdW is close kin to rev-vdW-DF2, so their agreement shows little, and RPBE has no dispersion, so it binds large fragments too weakly. A star marks what is adsorbed. Each fragment is alone in its cell on a clean face, where a film that grows is crowded and rough. Energies are electronic, with no zero-point energy unless they say so. The slab is Mo64, with its lowest 32 atoms held, in a cell of 1.12 nm² by 22.5 Å, with a dipole correction. Its k-mesh is 2×2 shifted for structures and 3×3 for energies, which are extrapolated from a Gaussian smearing of 0.2 eV. Each energy had a search for lower electronic states. rev-vdW-DF2's also tested for a magnet, and the other methods have spin only where it found one. Free molecules and solids were relaxed in rev-vdW-DF2 too, in cells and meshes of their own, and each method has one cutoff for them and the slab. Atoms count as bonded within 1.22 times the sum of their covalent radii plus 0.1 Å, and hollows of different stacking aren't told apart. Wavenumbers are with the slab held still, so by the reduced mass the stretch of a bond to one of its atoms is too low, by up to about half where that atom is much the lighter.", "search": "The learned potential PET-MAD relaxed 32 starts, which were made by docking it at random sites. It then tried 16 changes to the lowest. Another learned potential relaxed 48 more starts. DFT relaxed 2 of the proposed structures.", "known_errors": ["Against 9 binding energies of H, O and small molecules on Ru, Rh and Ir, derived from measurements, the mean absolute error was 0.33 eV (29% of the mean size) in rev-vdW-DF2, 0.49 (43%) in r²SCAN+rVV10, 0.33 (29%) in optB88-vdW and 0.29 (25%) in RPBE. In rev-vdW-DF2, all of them were too strong. RPBE's error is mostly that of NH₃ and two alkanes, which it binds too weakly or not at all. In rev-vdW-DF2, 7 differences between them of over 0.2 eV (0.61 on average) were 25% off, and 100% had the right sign. So rev-vdW-DF2 missed our pass mark (0.2 eV and 25%, with differences under 50% off and 85% right in sign). Trends between faces are barely tested. No measured case had a halogen, a precursor or a large ligand, or was on Mo or a compound.", "A random 75 early fragments were searched again, about three times as hard and from another seed. In rev-vdW-DF2 that found a state over 0.1 eV lower (3% of a mean formation energy) in 6 of them, by at most 0.8 eV. The larger ones among them had had about 50 to 65 starts on PET-MAD, where later ones have 112."], "formation_energy_eV": {"reaction": "BH3(g) → BH* + H2(g)", "rev-vdW-DF2": -1.66, "r²SCAN+rVV10": -1.8, "optB88-vdW": -1.51, "RPBE": -1.36, "range": "0.44 eV, 28% of their mean size (0.29 eV without RPBE)", "signs": "agree"}, "in_rev-vdW-DF2": {"bonded": "B to 4 Mo; H to 1 Mo", "bonds_to_the_slab_Å": {"B1–Mo(s)": [2.1, 2.11, 2.55, 2.56], "H2–Mo(s)": [2.08]}, "own_bonds_Å": {"B1–H2": 1.26}, "bader_charge_e": -0.7, "bader_charges_e": {"B1": -0.18, "H2": -0.53}, "work_function_eV": {"clean": 4.84, "with_it": 4.89}, "d_band_centre_of_the_bonded_atoms_when_clean_eV": -0.21, "largest_move_of_a_slab_atom_Å": 0.09, "wavenumbers_cm-1": "214 401 461 545 723 2164", "poses_and_their_eV_above_it_on_the_structures_mesh": [["B to 4 Mo; H to 1 Mo", 0.0], ["B to 4 Mo", 0.01]], "structure_Å": "B1 0.00 0.00 1.35; H2 -0.61 -0.87 2.02; Mo(s) -0.95 -1.34 0.02; Mo(s) -1.78 1.30 0.06; Mo(s) 1.81 -1.24 0.06; Mo(s) 0.95 1.35 0.05"}, "run_times": ["a search for a fragment's poses with the learned potential PET-MAD (66 atoms): 68 s on 16 vCPUs (AMD EPYC).", "relaxations with a learned potential, and not DFT (66 atoms): 3 s on one shared H100.", "rev-vdW-DF2 relaxation of a slab, 3 runs (64 to 66 atoms): 29 to 77 s each on 16 vCPUs (AMD EPYC).", "rev-vdW-DF2 single point on a slab, with a search for lower electronic states, 3 runs (64 to 66 atoms): 19 to 324 s each on 16 vCPUs (AMD EPYC).", "r²SCAN+rVV10 single point on a slab, with a search for lower electronic states, 2 runs (64 to 66 atoms): 123 to 186 s each on 16 vCPUs (AMD EPYC).", "optB88-vdW single point on a slab, with a search for lower electronic states, 2 runs (64 to 66 atoms): 37 to 78 s each on 16 vCPUs (AMD EPYC).", "RPBE single point on a slab, with a search for lower electronic states, 2 runs (64 to 66 atoms): 32 to 60 s each on 16 vCPUs (AMD EPYC).", "rev-vdW-DF2 force constants of an adsorbate by finite differences in the DFT code (66 atoms): 246 s on 16 vCPUs (AMD EPYC)."]}